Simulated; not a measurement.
{"formula": "Zr6SiBi2", "space_group": "P-62m", "property": "electric field gradients and quadrupole couplings", "method": {"name": "r²SCAN", "program": "dft", "known_error": "In our tests on 74 crystals, 83 quadrupole couplings of various elements lay typically 10% from the measured ones, and within 25% four times in five, though small ones can be far off."}, "notes": ["The gradients are for atoms at rest. Vzz is the tensor's principal value of largest size. A coupling is the size of eQVzz/h, for the isotope's tabulated quadrupole moment Q (Stone, IAEA, INDC(NDS)-0833, 2021, and for Bi arXiv:2503.19488). A site's number counts its element's sites in the structure's order. The gradients are calculated with harder PAW data than usual, which can change the gradients at elements other than Bi by about a tenth.", "Spin–orbit coupling is left out, which can move the gradients at and beside Bi. In our tests it moved some heavy elements' by next to nothing, and Bi's in Bi₂Se₃ by over half."], "caution": "Some of these results are doubtful; see the notes after them.", "values": {"sites": {"Zr1": {"Vzz_1e21_V_per_m2": -6.07, "asymmetry": 0.85, "isotope": "91Zr", "quadrupole_coupling_size_MHz": 25.8, "highest_NQR_line_MHz": 7.01}, "Zr2": {"Vzz_1e21_V_per_m2": -0.43, "asymmetry": 0.21, "isotope": "91Zr", "quadrupole_coupling_size_MHz": 1.81, "highest_NQR_line_MHz": 0.539}, "Si": {"Vzz_1e21_V_per_m2": -2.49, "asymmetry": 0.0}, "Bi": {"Vzz_1e21_V_per_m2": 5.97, "asymmetry": 0.0, "Vzz_axis": "along c", "isotope": "209Bi", "quadrupole_coupling_size_MHz": 60.9, "highest_NQR_line_MHz": 10.2}}}, "structure": {"cell": {"a": 7.664, "c": 3.984}, "sites": [["Zr", "3f", 0.3873, 0, 0], ["Zr", "3g", 0.7633, 0, 0.5], ["Si", "1a", 0, 0, 0], ["Bi", "2d", "1/3", "2/3", 0.5]], "relaxed_in": "r²SCAN", "starting_structure": "a guess, made by putting other elements into another crystal's structure, and relaxing or resizing it with learned potentials"}, "ground_state": {"method": "r²SCAN", "program": "dft", "energy_above_hull_meV_per_atom": 0, "magnetic_order": "none"}, "notes_on_the_results": {"notes": ["By Löwdin's projections, Bi's p orbital along the axis of Vzz holds 1.25 electrons, and the two across it 1.26 each on average. These counts move charge from anions to cations, so they compare only between sites with like neighbours, and to about 0.03 electron. In our tests an imbalance of under 0.2 electron followed the gradient poorly.", "At Zr1, Zr2 and Si, a coarser mesh of k-points may change the gradient by up to a quarter, or by 0.04 × 10²¹ V/m² where it is small.", "Where the asymmetry is near 1, Vzz's sign and axis say little."]}, "run_times": {"this_property": ["r²SCAN single point with electric field gradients (9 atoms, 2,541 k-points, 800 eV cutoff): 58 s on 16 vCPUs (AMD EPYC).", "r²SCAN single point with electric field gradients (9 atoms, 1,296 k-points, 800 eV cutoff): 90 s on 4 vCPUs (AMD EPYC).", "r²SCAN single point (9 atoms, 637 k-points): 32 s on 4 vCPUs (AMD EPYC).", "Together these used 24 vCPU-minutes."]}}